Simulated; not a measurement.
{"formula": "PdAu2Zn", "space_group": "I4/mmm", "property": "band gap", "method": {"name": "HSE06, without phonons or spin–orbit coupling", "program": "dft", "known_error": "In our tests HSE06 closed several narrow gaps, of up to 0.3 eV, and an optical one of 0.75 eV. A zero can also be false where the real crystal has a lower symmetry."}, "values": {"band_gap_eV": 0.0, "band_gap_with_spin_orbit_eV": null}, "structure": {"cell": {"a": 4.016, "c": 15.811}, "sites": [["Pd", "4c", 0, 0.5, 0], ["Au", "4d", 0, 0.5, 0.25], ["Au", "4e", 0, 0, 0.121], ["Zn", "4e", 0, 0, 0.3862]], "relaxed_in": "r²SCAN", "starting_structure": "a calculated one, made by putting other elements into a structure from the Materials Project or the Crystallography Open Database and relaxing it with the learned potential PET-OMat"}, "ground_state": {"method": "r²SCAN", "program": "dft", "energy_above_hull_meV_per_atom": 52, "band_gap_eV": 0.0, "band_gap_with_spin_orbit_eV": 0.0, "magnetic_order": "none"}, "notes_on_the_results": {"notes": ["HSE06 with spin–orbit coupling wasn't run, since so plain a metal would have no gap with it either.", "The remaining notes are on the crystal's structure and ground state.", "The crystal lies 52 meV per atom above another structure of this formula, one from Alexandria in space group P4/mmm."]}, "run_times": {"this_property": ["HSE06 single point with band energies (8 atoms, 147 k-points, bands at 9 k-points): 28 s on 16 vCPUs (AMD EPYC)."]}}